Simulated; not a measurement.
{"formula": "ScRhSi", "space_group": "Pnma", "property": "surface energy and work function", "of": {"face": "(0 0 1)", "termination": "Sc, with Si at 0.55 Å beneath it as cut"}, "method": {"name": "r²SCAN on a slab", "program": "dft", "known_error": "In our r²SCAN tests, work functions were 0.2 eV too low on average and up to 0.7 (37 faces of 16 crystals), and five elements' mean surface energies within 21% of measurement; compounds' are untested."}, "notes": ["The surface stress is rough: in our test on one face of a metal, it went from 0.8 to 1.9 N/m with the mesh and the thickness.", "The cut breaks 22.7 Sc–Rh (2.86 to 2.90 Å), 15.1 Sc–Si (2.81 Å), 7.6 Rh–Si (2.48 Å) and 7.6 Sc–Sc (3.37 Å) bonds per nm², for the two new faces together.", "The slab is bare and stoichiometric. A learned potential (PET-OMat) chose its cut and starting positions, from which r²SCAN relaxed it. A reconstruction may have been missed, and no other thickness was tried."], "caution": "The crystal's structure or ground state is in some doubt; see the notes after the results.", "structure": {"cell": {"a": 6.513, "b": 4.059, "c": 7.22}, "sites": [["Sc", "4c", 0.0074, 0.25, 0.1905], ["Rh", "4c", 0.1558, 0.25, 0.5636], ["Si", "4c", 0.2872, 0.25, 0.8865]], "relaxed_in": "r²SCAN", "starting_structure": "a calculated one from the Materials Project", "slab": {"atoms": 24, "thickness_A": 14.4, "surface_cell": {"a": 4.06, "b": 6.51, "gamma": 90.0}}}, "values": {"surface_energy_J_per_m2": 2.0, "work_function_eV": 2.95, "tensile_surface_stress_averaged_over_directions_N_per_m": 1.0, "outer_atoms_move_out_from_slab_middle_A": {"Sc": -0.2}}, "ground_state": {"method": "r²SCAN", "program": "dft", "energy_above_hull_meV_per_atom": 0, "magnetic_order": "none"}, "notes_on_the_results": {"notes": ["The remaining notes are on the crystal's structure and ground state.", "Learned potentials relaxed some other structures of this formula and put them higher, and DFT didn't calculate them, so one may still be lower."]}, "run_times": {"this_property": ["The learned potential PET-OMat, first guess at the structure, which DFT may not use (12 atoms): 13 s on 4 vCPUs (AMD EPYC).", "The learned potential PET-OMat, screening and relaxations of candidate slabs, 3 runs (at most 112 atoms): from 48 s (1 face) to 2.4 min (14 faces) on 16 vCPUs, summing to 4.0 min.", "r²SCAN relaxation in a fixed cell, 3 runs (cell with vacuum): from 98 s (24 atoms, 45 k-points, 7 steps) to 3.3 min (36 atoms, 36 k-points, 6 steps) on 16 vCPUs (Intel Xeon), summing to 7.7 min.", "r²SCAN single point, 6 runs: from 18 s (12 atoms, 1,120 k-points) to 60 s (36 atoms, 84 k-points, cell with vacuum) on 16 vCPUs, summing to 3.2 min.", "Together these used 4.0 vCPU-hours.", "These runs were for 3 cuts of its faces together."]}}